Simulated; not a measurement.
{"formula": "AgAsF6", "space_group": "R-3", "property": "effective masses", "method": {"name": "r²SCAN without spin–orbit coupling or phonons, as the bare bands' conductivity masses, averaged over each edge's carriers at 300 K", "program": "The DFT code and BoltzTraP2 26.3.1", "known_error": "We have no test on bands as narrow as its holes', whose masses depend strongly on the functional, and whose real carriers often hop as small polarons, while in our tests the electrons' masses of 12 semiconductors were 8% off HSE06's."}, "notes": ["A carrier's mass is the harmonic mean over directions.", "The distance to the next band is the least at one k-point, among the states within 0.1 eV of the edge.", "Spin–orbit coupling splits a degenerate valence top, and can make the holes' density-of-states mass lighter.", "Values are capped at 50 mₑ. A heavier mass is only rough, and the interpolation's noise can make it far too light.", "The remaining notes are on the crystal's structure and ground state.", "r²SCAN puts Cu's and Ag's filled d levels too high, so such a compound's gap is typically 1 to 2 eV too narrow, and can close."], "values": {"electron_mass_mₑ": 0.64, "electron_masses_by_direction_mₑ": {"in the ab plane": 0.66, "along c": 0.61}, "electron_density_of_states_mass_mₑ": 0.63, "effective_density_of_conduction_states_at_300_K_per_cm3": 1.3e+19, "conduction_bottom_at": "Γ", "distance_to_the_next_conduction_band_eV": 3.67, "hole_mass_mₑ": 35, "hole_masses_by_direction_mₑ": {"in the ab plane": "over 50", "along c": 19}, "hole_density_of_states_mass_mₑ": "over 50", "valence_top_at": "Γ", "distance_to_the_next_valence_band_eV": 0.0}, "structure": {"cell": {"a": 5.17, "c": 14.512}, "sites": [["Ag", "3a", 0, 0, 0], ["As", "3b", 0, 0, 0.5], ["F", "18f", 0.0377, 0.292, 0.4306]], "relaxed_in": "r²SCAN", "starting_structure": "a calculated one from the Alexandria database"}, "ground_state": {"method": "r²SCAN", "program": "dft", "energy_above_hull_meV_per_atom": 0, "magnetic_order": "none"}, "notes_on_the_results": {"notes": ["Holes, whose edge lies at Γ: 62 mₑ in the ab plane and 18.8 along c, with a harmonic mean of 35.1. Their density-of-states mass, with all bands and valleys, is 51 mₑ. Two bands meet at the edge."]}, "run_times": {"this_property": ["r²SCAN single point with band energies, 4 runs (8 atoms, 98 k-points): from 5 s (bands at 1 k-point) to 10 s (bands at 108 k-points) on 4 vCPUs (AMD EPYC), summing to 33 s.", "r²SCAN single point with band energies, 2 runs (8 atoms, 98 k-points, bands at 320 k-points): 7 to 9 s each on 16 vCPUs (AMD EPYC).", "BoltzTraP2, band interpolation and Boltzmann transport (8 atoms, 3 bands, 326 irreducible k-points): 5 s on 4 vCPUs (AMD EPYC).", "Together these used 6.8 vCPU-minutes."]}}